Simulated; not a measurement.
{"formula": "InP", "space_group": "F-43m", "property": "point defect", "of": {"defect": "In vacancy"}, "method": {"name": "HSE06 supercell at one k-point, with the atoms relaxed from where r²SCAN+rVV10 left them after a search in PBEsol, and corrected for its size, with r²SCAN+rVV10's changes of energy in a larger supercell of 128 atoms", "program": "VASP 6.6.1, with our DFT code for the band gap and the permittivities, our DFT code for the step to the valence-band top, and pydefect 0.10.1 for the correction", "known_error": "This sort of defect wasn't checked systematically, but donors' levels deeper than 0.1 eV were 0.3 eV from measured ones on average, and anion vacancies' 0.5 eV; those tests had no larger supercell and no relaxation in the hybrid. Any check of this hybrid's levels against measurement, here or in the notes, used r²SCAN's step from the supercell's highest filled level to the valence-band top. None was repeated with the hybrid's own step, which is used here. That step is calculated in our DFT code, and is taken to be the same in VASP."}, "notes": ["Charges from +1 to −3 were calculated, in a supercell of 54 atoms whose images lie 12.5 Å apart. There, at one mean-value k-point, away from Γ, VASP relaxed 18 defect structures with PBEsol, and then, with r²SCAN+rVV10, the best at each charge that the defect held. A relaxation stops, often at its first step in the second functional, once it is predicted to gain under 4 meV more in the first or 8 meV in the second, and that gain is counted. One that runs out of steps may have up to 50 meV left. The size correction (after Kumagai and Oba) uses a static permittivity of 12.5.", "At a charge of −1 or above, the vacancy's holes can bond the anions around it in many ways. So further starting structures brought those anions together, or moved one towards the empty site. The most promising new structures, if any, were also relaxed in r²SCAN+rVV10, and count where it finds them clearly lower. A still lower one isn't ruled out."], "caution": "Some of these results are doubtful; see the notes after them.", "structure": {"cell": {"a": 5.886}, "sites": [["In", "4a", 0, 0, 0], ["P", "4c", 0.25, 0.25, 0.25]], "relaxed_in": "r²SCAN+rVV10", "starting_structure": "a measured one from the Crystallography Open Database"}, "values": {"host_band_gap_eV": 1.42, "stable_charges": [1, -3], "further_charges_may_be_stable": true, "transition_levels": [{"charges": "+1/-3", "above_valence_band_eV": 1.09, "below_conduction_band_eV": 0.33}]}, "ground_state": {"method": "r²SCAN+rVV10", "program": "our DFT code", "energy_above_hull_meV_per_atom": 0, "magnetic_order": "none"}, "notes_on_the_results": {"notes": ["VASP then relaxed the perfect cell and five of the defect's structures in HSE06, on the same lattice but without dispersion forces. The perfect cell's atoms hardly moved. The valence-band top is the perfect cell's highest level, moved by HSE06's own step from its k-point to the true top, and the gap of 1.4 eV is HSE06's by our DFT code. The step from the perfect cell's highest filled level to the valence-band top is 0.14 eV, by two HSE06 runs in our DFT code on r²SCAN+rVV10's structures: the perfect supercell at its one k-point, and the crystal's own cell on a k-mesh. Having only one k-point shifts that level, usually downwards through the exact exchange, and counting the step from it cancels that error.", "With r²SCAN+rVV10, VASP also relaxed the states that are stable or nearly so in a larger supercell, of 128 atoms whose images lie 16.6 Å apart, and corrected them likewise. That changed their energies by +0.07 eV at +1, +0.04 eV at 0, +0.19 eV at −1, +0.09 eV at −2 and −0.01 eV at −3. HSE06 wasn't run in that cell, and its energies at those charges are given the same changes.", "As the Fermi level rises through the gap, the defect's charge goes from +1 to −3. (+1/−3) lies 1.09 eV above the valence-band top and 0.33 eV below the conduction-band bottom. It takes more than one electron at once (negative U), and there the charge 0 lies 0.15 eV higher, −1 lies 0.42 eV higher and −2 lies 0.17 eV higher.", "At a charge of −3, its 4 nearest P (at first 2.55 Å away) move about 0.3 Å inwards. At a charge of +1, one P atom nearby moves 2.6 Å, into the empty site, and then has 3 P at 2.28 Å.", "At a charge of −1 it can rearrange, but the best such structure that was found misses being stable by 0.42 eV where it comes nearest: one P atom nearby moves 2.1 Å, into the empty site, and then has 2 P at 2.28 Å.", "The defect's own relaxation in HSE06 gained 0.01 eV at +1, 0.01 eV at 0, 0.01 eV at −1, 0.01 eV at −2 and 0.01 eV at −3.", "The following capture's numbers are only for information, and aren't settled, since one of its two states isn't counted as stable. At a charge of −3 the defect can capture a hole from the valence-band top, which frees 0.92 eV. The atoms then move, by 2.5 amu^½ Å in mass-weighted distance, and give 0.15 eV to phonons, so the emission peaks at 0.77 eV. Of that relaxation, 0.04 eV is the correction for the cell's size, mostly for the ions' polarisation beyond it. The motion and its forces are only those within the cell. By the forces that set off that motion, the phonons' mean energy is 19 meV, and so the Huang–Rhys factor is 8.1. That makes the band 0.12 eV wide at half its height in the cold, and 0.21 eV at 300 K. The two states' parabolas cross 1.00 eV up, which is the classical barrier to capture without light. Any error in HSE06's gap passes into these energies. This capture is at the level (−2/−3), 0.92 eV above the valence-band top and 0.49 eV below the conduction-band bottom. That isn't among the levels above, since the state at a charge of −2 misses being stable by 0.17 eV where it comes nearest. In that state, with one unpaired electron and 66% of the atoms' spin on two P, its 4 nearest P (at first 2.55 Å away) move by 0.1 to 0.4 Å inwards.", "No charge more positive than +1 was calculated, though one was stable low in the gap for most such vacancies that we took further, so a level may be missing. At a charge of +1 it has in effect become P on In's site beside a vacancy of P. No barrier to that change was calculated, so a plain vacancy may persist, with other levels. Only the nearest neighbours are listed, so longer bonds may be left out.", "The remaining notes are on the crystal's structure and ground state.", "At its size, the gap in r²SCAN+rVV10 is typically 20 to 40% too narrow, by our tests, and can be under half the real one."]}, "run_times": {"this_property": ["Our DFT code, r²SCAN single point, 2 runs (2 atoms): 2 s (6×6×6 k-mesh) and 3 s (9×9×9 k-mesh) on 4 vCPUs (Intel Xeon).", "Our DFT code, r²SCAN single point with band energies, 3 runs (2 atoms): from 4 s (7×7×7 k-mesh, bands at 4 k-points) to 7 s (6×6×6 k-mesh, bands at 45 k-points) on 4 vCPUs, summing to 17 s.", "Our DFT code, HSE06 single point with band energies (2 atoms, 7×7×7 k-mesh, bands at 2 k-points): 11 s on 16 vCPUs (AMD EPYC).", "Our DFT code, r²SCAN DFPT Γ-point phonons, permittivity and Born charges with their ground state (2 atoms, 432 k-points, 2,000-point k-mesh for the density and further k-points of its own for the field's response): 14 s on 4 vCPUs (AMD EPYC).", "pydefect, finite-size charge corrections, 31 runs: 2 to 4 s each on 4 vCPUs, summing to 77 s.", "Our DFT code, HSE06 single point of the perfect supercell for the step to the valence-band top (54 atoms, 1 k-point): 25 s on 16 vCPUs (Intel Xeon).", "Our DFT code, HSE06 single point with band edges for the step to the valence-band top (2 atoms, 576 k-points): 11 s on 16 vCPUs (Intel Xeon).", "Its runs, timed or not, include those on the perfect crystal, and the semilocal search for the defect's structures."]}}